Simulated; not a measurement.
{"formula": "C10H14Cl2N8O3", "space_group": "P-1", "property": "spin–orbit splittings at the band edges", "method": {"name": "r²SCAN with spin–orbit coupling", "program": "dft", "known_error": "In our tests on 11 semiconductors with no atom heavier than tellurium, r²SCAN's split-off energies were typically 5% under the measured ones (in Carrier and Wei, arXiv:cond-mat/0403409), while its gaps are usually too narrow, and its spin splittings have had only one test against measurement (Sakano et al., arXiv:1205.3005)."}, "notes": ["The bands, and so the gap, were made self-consistent with spin–orbit coupling, with no atom moved.", "The crystal has an inversion, which with time reversal keeps every level twofold, so no band's spins are split.", "Coordinates of k are in the reciprocal axes of the conventional cell.", "The remaining notes are on the crystal's structure and ground state.", "In a crystal of molecules, the gap in r²SCAN+rVV10 was typically 35 to 45% narrower than by G₀W₀ in our tests."], "values": {"r²SCAN_gap_without_the_coupling_eV": 3.75, "r²SCAN_gap_with_the_coupling_eV": 3.75, "valence_top_at": "near k = (0.33, 0.33, −0.08)", "conduction_bottom_at": "zone-boundary point k = (0.5, 0, 0.5)", "valence_spin_splitting_meV": 0, "valence_spin_splitting_coefficient_α_eV_Å": 0, "conduction_spin_splitting_meV": 0, "conduction_spin_splitting_coefficient_α_eV_Å": 0}, "structure": {"cell": {"a": 8.275, "b": 9.205, "c": 10.725, "alpha": 72.08, "beta": 77.09, "gamma": 75.26}, "sites": [["C", "2i", 0.0137, 0.2047, 0.4522], ["C", "2i", 0.1317, 0.7963, 0.9591], ["C", "2i", 0.1335, 0.4382, 0.3593], ["C", "2i", 0.1664, 0.9346, 0.8794], ["C", "2i", 0.1766, 0.2784, 0.5811], ["C", "2i", 0.2338, 0.8201, 0.1413], ["C", "2i", 0.2408, 0.0246, 0.9307], ["C", "2i", 0.4278, 0.2796, 0.1099], ["C", "2i", 0.4326, 0.0834, 0.3014], ["C", "2i", 0.4793, 0.6992, 0.717], ["H", "2i", 0.0379, 0.7523, 0.6401], ["H", "2i", 0.0882, 0.8095, 0.4633], ["H", "2i", 0.0997, 0.0922, 0.4548], ["H", "2i", 0.077, 0.268, 0.6673], ["H", "2i", 0.1331, 0.6328, 0.1465], ["H", "2i", 0.1396, 0.9775, 0.7791], ["H", "2i", 0.2057, 0.5116, 0.3792], ["H", "2i", 0.2404, 0.3695, 0.5782], ["H", "2i", 0.2685, 0.1684, 0.5918], ["H", "2i", 0.3196, 0.0228, 0.1031], ["H", "2i", 0.3527, 0.2752, 0.9431], ["H", "2i", 0.3626, 0.8773, 0.3319], ["H", "2i", 0.4312, 0.4422, 0.933], ["H", "2i", 0.4368, 0.9017, 0.4663], ["O", "2i", 0.0838, 0.4714, 0.251], ["O", "2i", 0.2587, 0.7698, 0.2572], ["O", "2i", 0.2764, 0.1525, 0.8688], ["N", "2i", 0.1054, 0.3155, 0.4605], ["N", "2i", 0.164, 0.7392, 0.0855], ["N", "2i", 0.2712, 0.9581, 0.0607], ["N", "2i", 0.3939, 0.1388, 0.1785], ["N", "2i", 0.4038, 0.9443, 0.3735], ["N", "2i", 0.3992, 0.3377, 0.9861], ["N", "2i", 0.5004, 0.8372, 0.6406], ["N", "2i", 0.4922, 0.3678, 0.1612], ["Cl", "2i", 0.0425, 0.6829, 0.9057], ["Cl", "2i", 0.4048, 0.5882, 0.6444]], "relaxed_in": "r²SCAN+rVV10", "starting_structure": "a measured one from the Crystallography Open Database"}, "ground_state": {"method": "r²SCAN+rVV10", "program": "dft", "energy_above_hull_meV_per_atom": 181, "magnetic_order": "none"}, "notes_on_the_results": {"notes": ["Without the coupling, neither edge is a threefold level that lies clear of the other bands, so no split-off energy is given.", "The remaining notes are on the crystal's structure and ground state.", "Its volume ends 6% smaller than in the measured structure from which it began. The calculation leaves out thermal and zero-point expansion."]}, "run_times": {"this_property": ["r²SCAN single point, 2 runs (74 atoms): 18 s (18 k-points) and 20 s (60 k-points) on 16 vCPUs.", "r²SCAN single point with band energies, 3 runs (74 atoms, 18 k-points): from 10 s (bands at 15 k-points) to 71 s (bands at 47 k-points) on 16 vCPUs, summing to 1.7 min.", "r²SCAN+SOC single point with band energies (74 atoms, 18 k-points, with a search for the band edges over many further k-points): 31 s on 16 vCPUs (AMD EPYC).", "Together these used 46 vCPU-minutes."]}}